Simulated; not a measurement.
{"formula": "Ca2NiPt4Si3", "space_group": "P-4m2", "property": "magnetic ground state among collinear orders", "method": {"name": "r²SCAN", "program": "dft", "known_error": "On metals of V to Ni other than oxides and halides in our tests, it told rightly whether a magnet has a net moment or is an antiferromagnet in 82 of 96, made strong magnets' net moments 14% too large on average, and gave moments to 13 of 22 that have no magnetic order. Its competing phases and elements may have used any of our builds. Put on one zero, their energies agreed within 0.13 meV per atom in nine of ten, but about one magnetic run in fifty ended in another state."}, "notes": ["The moments are spins alone, and a site's is that within a sphere whose radius is about 0.4 of its atom's shortest bond.", "A label such as Pt3 counts that element's sites, in the structure's order.", "The values with spin–orbit coupling rest on a further run, with no atom moved and the spins started along c. All the others leave it out.", "Moments that are too large can reverse the polarisation's sign, as they do in iron.", "In our tests r²SCAN made most magnetic metals' net moments too large, a few by over half. A weak moment can be several times too large, and even a large one may not be real."], "caution": "Some of these results are doubtful; see the notes after them.", "structure": {"cell": {"a": 4.139, "c": 10.023}, "sites": [["Ca", "2g", 0, 0.5, 0.2409], ["Ni", "1a", 0, 0, 0], ["Pt", "1c", 0.5, 0.5, 0.5], ["Pt", "1d", 0, 0, 0.5], ["Pt", "2g", 0, 0.5, 0.8658], ["Si", "1b", 0.5, 0.5, 0], ["Si", "2g", 0, 0.5, 0.6326]], "relaxed_in": "r²SCAN", "starting_structure": "a calculated one from the Alexandria database"}, "values": {"magnetic_order": "ferromagnetic", "kind_of_order_is_decided_in_this_method": false, "net_moment_μB_per_formula_unit": 0.45, "magnetisation_T": 0.03, "site_moments_μB": {"Ni": 0.36, "Pt3": 0.04}, "spin_polarisation_at_fermi_level_percent": -16, "with_spin_orbit": {"sizes_of_spin_moments_μB": {"Ni": 0.19}, "net_spin_moment_μB_per_formula_unit": 0.22}, "without_it_on_the_same_k_points": {"sizes_of_spin_moments_μB": {"Ni": 0.22}, "net_spin_moment_μB_per_formula_unit": 0.25}, "list_of_orders": [{"order": "spins opposed in all of the Ni–Ni pairs at 10.02 Å", "energy_meV_per_magnetic_atom": -1.9}, {"order": "no moments", "energy_meV_per_magnetic_atom": -0.3}, {"order": "parallel spins", "energy_meV_per_magnetic_atom": 0}]}, "ground_state": {"method": "r²SCAN", "program": "dft", "energy_above_hull_meV_per_atom": 76}, "notes_on_the_results": {"notes": ["By their coarse meshes of k-points, the list's energies can be several meV off.", "The polarisation is averaged over about 0.1 eV, and is negative since it favours the minority spin.", "In a separate calculation of its elastic constants at 0 K, a strain lowered the structure's energy, so it came out mechanically unstable. These values are for it undistorted.", "The magnetic order is undecided, since the lowest states are too close to rank with confidence. One of them has opposed spins and no net moment, and the values are for another. DFT often gives a metal weak moments that the real one lacks, so this one's may not be real.", "This is the lowest state found from eight collinear starts. The list's distances and energies, per Ni, are from rougher runs with fewer k-points, on the structure relaxed from parallel spins. With the full k-points, and relaxed only where that promised a gain, the best other state lies 1.0 meV per Ni higher.", "Its states at the Fermi level have no value with spin–orbit coupling, since the ground state and the further runs with it and without it don't all have the same net moment, which may or may not be the coupling's doing."]}}